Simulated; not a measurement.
{"formula": "CaAl2P2", "space_group": "P6_3/mmc", "property": "lattice thermal conductivity", "of": {"temperature_K": 300}, "method": {"name": "the phonons' Boltzmann equation with three-phonon, four-phonon and isotope scattering, and wave-like tunnelling between branches, on forces from r²SCAN", "program": "The DFT code, phono3py 4.13 and FourPhonon 1.3, with our own scripts for the force constants", "known_error": "In our test of r²SCAN near 300 K on 44 crystals that are bonded in three dimensions, it lay typically 13% above single crystals' measured values and 50% above polycrystals', and one in ten was off by a factor of 2."}, "notes": ["The conductivity is a mean over directions, for the perfect lattice as it is at 0 K, whether or not that survives to this temperature.", "The force constants were fitted to the forces in 68 randomly displaced supercells, with Born charges found by perturbation theory with r²SCAN.", "The strongest bonds set the cubic forces' share, which says little of a loosely held atom.", "The carriers' medians are weighted by the heat that each mode carries, and that of the free path needn't be the product of the other two. These medians follow whichever modes still carry the heat, so more scattering can raise them.", "Branches are counted from the lowest at each wavevector.", "The phonons' mesh has 867 wavevectors, and a listed mode's share of the heat is that of all its equivalent wavevectors together. The modes nearest Γ also stand for the longer waves that the mesh misses, so their shares, and those of the lowest frequencies, depend on the mesh.", "Tunnelling between branches is in the conductivity, and is left out of the shares of the heat and of the medians.", "The grains' walls are taken to scatter every phonon. The values by axis within one grain include tunnelling.", "The crystal is taken as perfectly ordered, and any mixing of its elements on one kind of site, as in a solid solution, would usually lower the conductivity, and greatly if their masses differ widely.", "Wavevectors q are in the reciprocal axes of the conventional cell."], "structure": {"cell": {"a": 3.833, "c": 16.77}, "sites": [["Ca", "2a", 0, 0, 0], ["Al", "4f", "1/3", "2/3", 0.1729], ["P", "4f", "1/3", "2/3", 0.6132]], "relaxed_in": "r²SCAN", "starting_structure": "a calculated one, made by putting other elements into a structure from the Materials Project or the Crystallography Open Database and relaxing it with the learned potential PET-OMat"}, "values": {"conductivity_W_per_m_K": 16, "conductivity_by_axis_W_per_m_K": {"a": 18, "b": 18, "c": 12}, "isotopically_pure_conductivity_W_per_m_K": 17, "conductivity_in_100_nm_grains_W_per_m_K": 10, "conductivity_by_axis_within_one_100_nm_grain_W_per_m_K": {"a": 12, "b": 12, "c": 7.3}, "frequency_below_which_heat_is_carried_in_100_nm_grains_cm-1": {"50%": 138, "90%": 230}, "percent_of_heat_by_the_lowest_three_branches_in_100_nm_grains": 32, "lattice_thermal_diffusivity_mm2_per_s": 9.6, "isochoric_heat_capacity_MJ_per_m3_K": 1.69, "heat_carriers": {"median_free_path_nm": 38, "median_speed_km_per_s": 3.7, "median_lifetime_ps": 11, "percent_of_heat_capacity_that_carries_half_the_heat": 3.2}, "frequency_below_which_heat_is_carried_cm-1": {"50%": 117, "90%": 207}, "percent_of_heat_by_frequency_cm-1": {"0 to 50": 17, "50 to 100": 24, "100 to 150": 29, "150 to 200": 18, "200 to 250": 6, "250 to 300": 2, "over 300": 3}, "percent_of_heat_by_branch": {"1": 12, "2": 17, "3": 15, "4": 9, "5": 10, "6": 5, "7 to 30": 32}, "modes_that_carry_the_most_heat": [{"branch": 2, "at": "q = (1/17, 0, 1/3)", "equivalent_wavevectors": 12, "frequency_cm-1": 42, "speed_km_per_s": 4.5, "lifetime_ps": 73, "percent_of_heat": 4.2}, {"branch": 3, "at": "q = (1/17, 0, 0)", "equivalent_wavevectors": 6, "frequency_cm-1": 46, "speed_km_per_s": 7.7, "lifetime_ps": 44, "percent_of_heat": 3.6}, {"branch": 2, "at": "q = (1/17, 0, 0)", "equivalent_wavevectors": 6, "frequency_cm-1": 28, "speed_km_per_s": 4.6, "lifetime_ps": 110, "percent_of_heat": 3.2}, {"branch": 1, "at": "q = (1/17, 0, 1/3)", "equivalent_wavevectors": 12, "frequency_cm-1": 40, "speed_km_per_s": 4.4, "lifetime_ps": 37, "percent_of_heat": 1.9}, {"branch": 5, "at": "q = (1/17, 0, 1/3)", "equivalent_wavevectors": 12, "frequency_cm-1": 66, "speed_km_per_s": 5.6, "lifetime_ps": 18, "percent_of_heat": 1.6}, {"branch": 5, "at": "q = (1/17, 1/17, 1/3)", "equivalent_wavevectors": 12, "frequency_cm-1": 90, "speed_km_per_s": 6.9, "lifetime_ps": 16, "percent_of_heat": 1.6}, {"branch": 5, "at": "q = (2/17, 0, 1/3)", "equivalent_wavevectors": 12, "frequency_cm-1": 101, "speed_km_per_s": 7.1, "lifetime_ps": 16, "percent_of_heat": 1.5}, {"branch": 1, "at": "q = (1/17, 0, 0)", "equivalent_wavevectors": 6, "frequency_cm-1": 25, "speed_km_per_s": 4.2, "lifetime_ps": 60, "percent_of_heat": 1.5}], "heat_capacity_weighted_anharmonic_linewidth_percent_of_frequency": 0.65, "cubic_forces_at_classical_thermal_displacements_percent_of_harmonic": 17, "four_phonon_percent_of_heat_carrying_phonons_scattering": 7, "tunnelling_percent_of_conductivity": 1}, "ground_state": {"method": "r²SCAN", "program": "dft", "energy_above_hull_meV_per_atom": 25, "magnetic_order": "none"}, "notes_on_the_results": {"notes": ["The conductivity would be 8% higher without four-phonon scattering, and 1% lower in the relaxation-time approximation.", "Our own correction for the longest sound waves, which phono3py's mesh samples poorly, gives 8% of the conductivity.", "By the fitted force constants, the lowest optical mode at Γ is 69 cm⁻¹, moving the atoms mostly perpendicular to c, with 36% of its kinetic energy on Ca, 36% on P and 28% on Al; and the lowest mode of the waves that double the cell, at A, is 42 cm⁻¹, moving the atoms mostly perpendicular to c, with 39% of its kinetic energy on P, 34% on Al and 27% on Ca. A mode can be low because its atoms are heavy, so these shares needn't show which atom is held most loosely.", "A separate calculation of its harmonic spectrum, by frozen waves, found no imaginary mode at its own wavevectors.", "The remaining notes are on the crystal's structure and ground state.", "At its size, the gap in r²SCAN is typically 20 to 40% too narrow, by our tests, and can be under half the real one."]}, "run_times": {"this_property": ["Drawing of randomly displaced supercells: 1 s on 4 vCPUs (AMD EPYC).", "r²SCAN single point, 58 runs: from 5 s (50 atoms, 5 k-points) to 19 s (50 atoms, 24 k-points) on 16 vCPUs (AMD EPYC), summing to 7.8 min.", "r²SCAN single point, 14 runs (30 atoms): from 13 s (9 k-points) to 17 s (10 k-points) on 4 vCPUs (AMD EPYC), summing to 3.4 min.", "r²SCAN DFPT permittivity and Born charges with their ground state (10 atoms, 98 k-points, 300-point k-mesh for the density and further k-points of its own for the field's response): 19 s on 16 vCPUs (AMD EPYC).", "phono3py and FourPhonon, phonon Boltzmann transport with three-phonon scattering and randomly sampled four-phonon processes, after a fit of force constants to given forces (10 atoms, 867 three-phonon q-points): 3.5 min on 16 vCPUs (AMD EPYC).", "Together these used 3.3 vCPU-hours."]}}